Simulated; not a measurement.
{"formula": "Ca2SiO4", "space_group": "I4/mmm", "property": "point defect", "of": {"defect": "O vacancy", "site": ["O", "4c", 0, 0.5, 0]}, "method": {"name": "r²SCAN supercell at one k-point, searched from several starting structures in PBEsol, corrected for its size, and set against HSE06's band edges", "program": "VASP 6.6.1, with our DFT code for the band edges and the permittivity, and pydefect 0.10.1 for the correction", "known_error": "Seven anion vacancies' levels were 0.6 eV from measured ones on average; formation energies were 0.5 eV off for Schottky and Frenkel pairs, nearly all in halides, and a like calculation of neutral oxygen vacancies was 0.8 eV off."}, "notes": ["The remaining notes are on the crystal's structure and ground state.", "The gap in r²SCAN is typically 20 to 30% too narrow, by our tests."], "caution": "Some of these results are doubtful; see the notes after them.", "structure": {"cell": {"a": 3.567, "c": 11.637}, "sites": [["Ca", "4e", 0, 0, 0.3538], ["Si", "2a", 0, 0, 0], ["O", "4c", 0, 0.5, 0], ["O", "4e", 0, 0, 0.1553]], "relaxed_in": "r²SCAN", "starting_structure": "a calculated one from the Materials Project"}, "values": {"host_band_gap_eV": 6.13, "stable_charges": [2, 1, 0], "further_charges_may_be_stable": true, "transition_levels": [{"charges": "+2/+1", "above_valence_band_eV": 3.3, "below_conduction_band_eV": 2.83}, {"charges": "+1/0", "above_valence_band_eV": 3.69, "below_conduction_band_eV": 2.43}], "formation_energy_with_fermi_level_at_valence_band_top_eV": {"+2": -5.64, "+1": -2.34, "0": 1.35}, "formation_energy_with_fermi_level_in_mid_gap_eV": 0.49, "growth_for_these_energies": {"favours_the_defect": "most", "chemical_potentials_from_elements_at_0_K_eV": {"O": -5.1}, "in_equilibrium_with": ["the phases into which the crystal would decompose, in its place", "elemental Si", "solid Ca₃SiO₅ from the Materials Project", "solid Ca₈Si₅O₁₈ from the Materials Project"]}, "opposite_growth": {"chemical_potentials_from_elements_at_0_K_eV": {"O": -1.1}, "in_equilibrium_with": ["the phases into which the crystal would decompose, in its place", "O₂ gas at 1000 K and 1 bar"], "adds_to_formation_energy_eV": 4.0}, "unpaired_electrons": {"+2": 0, "+1": 1, "0": 0}, "capture_of_a_carrier": {"charge_before": 1, "captures": "hole", "zero_phonon_line_eV": 3.3, "relaxation_energy_eV": 1.35, "mean_phonon_energy_meV": 76, "huang_rhys_factor": 17.7, "classical_barrier_to_nonradiative_capture_eV": 0.71, "emission_peak_if_radiative_eV": 1.95, "emission_width_at_300_K_eV": 0.79}}, "ground_state": {"method": "r²SCAN", "program": "our DFT code", "energy_above_hull_meV_per_atom": 153, "magnetic_order": "none"}, "notes_on_the_results": {"notes": ["Charges from +2 to 0 were calculated, in a supercell of 63 atoms whose images lie 9.5 Å apart. There, at one mean-value k-point, away from Γ, VASP relaxed eight defect structures with PBEsol, and then, with r²SCAN, the best at each charge that the defect held. A relaxation stops, often at its first step in the second functional, once it is predicted to gain under 4 meV more in the first or 8 meV in the second, and that gain is counted. One that runs out of steps may have up to 50 meV left. The size correction (after Kumagai and Oba) uses a static permittivity of 11.7 to 16.3 by axis. Of two sites it is on the one that is lowest at a charge of +2, by 0.51 eV in PBEsol. Its other charges were started only there, and on another site its levels may differ.", "Aligned by the mean electrostatic potential, HSE06's valence-band top lies 0.80 eV below r²SCAN's, and its conduction-band bottom 0.41 eV above r²SCAN's, whose gap is 4.92 eV with the supercell's settings. Unless it is said below, a deep level stays put while those edges move, so its depth changes by that edge's shift.", "At a charge of +2, its 2 nearest Si (at first 1.78 Å away) move about 0.15 Å outwards. At a charge of +1, with one unpaired electron, its 2 nearest Si (at first 1.78 Å away) move about 0.05 Å outwards. At a charge of 0, its 2 nearest Si (at first 1.78 Å away) move about 0.05 Å inwards.", "These energies put the crystal 129 meV per atom above its competing phases of other formulas, so it is taken as level with them, which narrows the chemical potentials' range or fixes them.", "At a charge of +1 the defect can capture a hole from the valence-band top, which frees 3.30 eV. The atoms then move, by 1.5 amu^½ Å in mass-weighted distance, and give 1.35 eV to phonons, so the emission peaks at 1.95 eV. Of that relaxation, 0.38 eV is the correction for the cell's size, mostly for the ions' polarisation beyond it. The motion and its forces are only those within the cell. By the forces that set off that motion, the phonons' mean energy is 76 meV, and so the Huang–Rhys factor is 18. That makes the band 0.75 eV wide at half its height in the cold, and 0.79 eV at 300 K. The two states' parabolas cross 0.71 eV up, which is the classical barrier to capture without light. Any error in HSE06's gap passes into these energies. Stiff modes rule the phonons' mean energy, so the Huang–Rhys factor is a lower bound. The hole is taken from its band's edge, though by this method it first traps itself in this crystal, by 0.42 eV, which would lower the zero-phonon line by as much. In our tests in GaN, this method's emission peaks were 0.15 to 0.9 eV too low.", "No run was made at a negative charge, since the search stops where PBEsol shows no level of the defect's own for more electrons, so such a state isn't ruled out.", "O₂ is taken as no richer than at 1000 K and 1 bar, and all else is at 0 K. With the Fermi level less than 2.82 eV above the valence-band top its energy is below zero, so it would form until it had pushed the Fermi level back. No growth is in equilibrium with so unstable a crystal. Its own atoms' chemical potentials are on average 0.13 eV higher than those that are used, and one element's may be many times that, which would shift the formation energies, but not the levels.", "HSE06 often makes so wide a gap too narrow, by a few tenths of an eV or, in the widest, by over 2 eV, so levels may lie further from one edge or both than is given, and one just inside the true gap may be missed. The edges' error also passes into the formation energies of charged states, and of those with a shallow or localised carrier.", "The remaining notes are on the crystal's structure and ground state.", "The crystal lies 153 meV per atom above another structure of this formula, a measured one (COD 9014595) in space group Pnma."]}, "run_times": {"this_property": ["Our DFT code, r²SCAN single point (7 atoms, 147 k-points): 5 s on 4 vCPUs (AMD EPYC).", "Our DFT code, HSE06 single point with band energies (7 atoms, 64 k-points, bands at 2 k-points): 86 s on 16 vCPUs (AMD EPYC).", "Our DFT code, r²SCAN single point with band energies (7 atoms, 243 k-points, bands at 4 k-points): 5 s on 4 vCPUs (AMD EPYC).", "Our DFT code, r²SCAN DFPT Γ-point phonons, permittivity and Born charges with their ground state (7 atoms, 147 k-points, further k-points of its own for the field's response): 17 s on 4 vCPUs (AMD EPYC).", "pydefect, finite-size charge corrections, 9 runs: 2 to 3 s each on 4 vCPUs (AMD EPYC), summing to 19 s.", "Its runs, timed or not, include those on the perfect crystal, and any on an element, but not those behind its hull of competing phases."]}}